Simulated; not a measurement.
{"formula": "Co2Te", "space_group": "Cmcm", "property": "relaxed structure and formation energy", "method": {"name": "r²SCAN+rVV10", "program": "dft", "known_error": "On layered crystals in our tests, it missed measured formation enthalpies by 0.08 eV per atom and volumes by 1.9% on average. Its competing phases and elements may have used any of our builds. Put on one zero, their energies agreed within 0.13 meV per atom in nine of ten, but about one magnetic run in fifty ended in another state."}, "notes": ["A learned potential took the relaxation's first steps, and DFT finished it. No distortion of lower symmetry was looked for, except any that an order of spins or orbitals brings, so the crystal may be unstable against one.", "The values with spin–orbit coupling rest on a further run, with no atom moved and the spins started along c. All the others leave it out.", "The hull is built from a list of measured and predicted phases of these elements, in the same method. Most of those were relaxed by a learned potential and then loosely by DFT, which in a few left the potential's cell as it was.", "In our tests the cohesive energies of 22 transition metals missed by 0.4 eV per atom on average, and a compound carries its elements' errors in proportion.", "The states at the Fermi level are averaged over about 0.1 eV.", "A label such as Co1 counts that element's sites, in the structure's order.", "Our list of phases has no other structure of this formula, so none was compared.", "r²SCAN+rVV10 can give a metal moments that are too large, or that the real one lacks, and can choose the wrong order.", "r²SCAN puts the magnetic metals Cr, Fe and Co too low in energy beside many of their compounds, so this crystal's energy above the hull may be too high."], "caution": "Some of these results are doubtful; see the notes after them.", "values": {"formation_energy_eV_per_atom": 0.037, "energy_above_hull_meV_per_atom": 133, "cohesive_energy_eV_per_atom": 4.13, "band_gap_eV": 0.0, "states_at_fermi_level_per_eV_per_atom": 0.63, "unenhanced_sommerfeld_coefficient_mJ_per_K2_per_mol_of_atoms": 1.49, "density_g_per_cm3": 7.58, "volume_Å3_per_atom": 17.93, "magnetic_order": "ferromagnetic", "kind_of_order_is_decided_in_this_method": false, "net_moment_μB_per_formula_unit": 3.12, "formation_energy_with_spin_orbit_eV_per_atom": 0.04, "band_gap_with_spin_orbit_eV": 0.0, "states_at_fermi_level_with_spin_orbit_per_eV_per_atom": 0.63, "dimensions_of_bonding": 2, "is_polar": false, "nearest_neighbours_Å": {"Co–Co": 2.33, "Co–Te": 2.55}, "neighbours": {"Co1": "8 Co (2 at 2.33, 2 at 2.36 and 4 at 2.59 Å) and 2 Te at 2.58 Å", "Co2": "8 Co (2 at 2.36, 2 at 2.39 and 4 at 2.59 Å) and 2 Te at 2.55 Å [1 more Te at 3.32 Å]", "Te": "4 Co (2 at 2.55 and 2 at 2.58 Å)"}, "lowest_mixture_of_other_formulas": [{"formula": "CoTe2", "space_group": "Pnnm", "share_of_atoms": 0.5, "formation_energy_eV_per_atom": -0.192, "structure_is_from": "the Materials Project"}, {"formula": "Co", "share_of_atoms": 0.5}], "energy_above_that_mixture_meV_per_atom": 133}, "structure": {"cell": {"a": 3.657, "b": 16.057, "c": 3.665}, "sites": [["Co", "4c", 0, 0.045, 0.25], ["Co", "4c", 0, 0.4522, 0.25], ["Te", "4c", 0, 0.6586, 0.25]], "relaxed_in": "r²SCAN+rVV10", "before_relaxation": {"source": "a calculated one from the Alexandria database", "space_group": "Cmcm", "cell": {"a": 3.644, "b": 16.588, "c": 3.661}, "sites": [["Co", "4c", 0, 0.0464, 0.25], ["Co", "4c", 0, 0.4524, 0.25], ["Te", "4c", 0, 0.6541, 0.25]]}}, "notes_on_the_results": {"notes": ["The strongest bonds, judged by their lengths, form layers, and the shortest contact between those is Te–Te at 3.91 Å.", "The formation energy is relative to ferromagnetic fcc Co (lower in r²SCAN+rVV10 than its usual form) and trigonal Te.", "The magnetic order is undecided, since the lowest states are too close to rank with confidence."]}, "run_times": {"relaxation_and_ground_state": ["The learned potential PET-OMat, first guess at the structure, which DFT may not use (6 atoms): 12 s on 4 vCPUs (AMD EPYC).", "r²SCAN+rVV10 single point, 15 runs (6 atoms): from 7 s (320 k-points, light settings) to 25 s (270 k-points, spin-polarised, light settings) on 4 vCPUs (AMD EPYC), summing to 4.1 min.", "r²SCAN+rVV10 single point, 16 runs (spin-polarised, light settings): from 7 s (12 atoms, 160 k-points) to 22 s (12 atoms, 192 k-points) on 16 vCPUs, summing to 3.4 min.", "r²SCAN+rVV10 relaxation, 8 runs: from 7 s (6 atoms, 360 k-points, 7 steps) to 45 s (12 atoms, 192 k-points, spin-polarised, 9 steps) on 16 vCPUs (AMD EPYC), summing to 3.4 min.", "r²SCAN+rVV10 single point with band energies (6 atoms, 800 k-points, bands at 351 k-points, spin-polarised): 20 s on 16 vCPUs (AMD EPYC).", "r²SCAN+rVV10 single point with density of states (6 atoms, 216 k-points, 1,728-point k-mesh for the density of states, spin-polarised): 9 s on 16 vCPUs (AMD EPYC).", "r²SCAN+rVV10+SOC single point with density of states (6 atoms, 216 k-points, 1,728-point k-mesh for the density of states): 33 s on 16 vCPUs (AMD EPYC).", "Together these used 2.4 vCPU-hours."]}}